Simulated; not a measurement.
{"formula": "MgZn7Se8", "space_group": "F-43m", "property": "point defect", "of": {"defect": "Li on Mg's site"}, "method": {"name": "HSE06 supercell at one k-point, with the atoms relaxed from where r²SCAN left them after a search in PBEsol, and corrected for its size, with r²SCAN's changes of energy in a larger supercell of 128 atoms", "program": "VASP 6.6.1, with our DFT code for the band gap and the permittivities, and pydefect 0.10.1 for the correction", "known_error": "Only two deep acceptors' levels were checked, which were 0.06 and 0.13 eV deeper than measured; those tests had no larger supercell and no relaxation in the hybrid."}, "notes": ["Charges from +1 to −1 were calculated, in a supercell of 64 atoms whose images lie 11.4 Å apart. There, at one mean-value k-point, away from Γ, VASP relaxed seven defect structures with PBEsol, and then, with r²SCAN, the best at each charge that the defect held. A relaxation stops, often at its first step in the second functional, once it is predicted to gain under 4 meV more in the first or 8 meV in the second, and that gain is counted. One that runs out of steps may have up to 50 meV left. The size correction (after Kumagai and Oba) uses a static permittivity of 9.1.", "This Li has no valence electron left to give once the defect's charge is −1, so at +1 the further holes are on the host's atoms, some of which may have formed a new bond. Only the nearest neighbours are listed, so longer bonds may be left out.", "The remaining notes are on the crystal's structure and ground state.", "The gap in r²SCAN is typically 20 to 30% too narrow, by our tests."], "caution": "Some of these results are doubtful; see the notes after them.", "values": {"host_band_gap_eV": 2.49, "stable_charges": [1, 0, -1], "transition_levels": [{"charges": "+1/0", "above_valence_band_eV": 0.1, "below_conduction_band_eV": 2.39}, {"charges": "0/-1", "above_valence_band_eV": 0.13, "below_conduction_band_eV": 2.36, "kind": "shallow acceptor"}]}, "structure": {"cell": {"a": 11.402}, "sites": [["Mg", "4a", 0, 0, 0], ["Zn", "4b", 0.5, 0.5, 0.5], ["Zn", "24g", 0, 0.25, 0.25], ["Se", "16e", 0.128, 0.128, 0.128], ["Se", "16e", 0.6251, 0.6251, 0.6251]], "relaxed_in": "r²SCAN", "starting_structure": "an ordered model of a disordered alloy, made by putting other elements into a structure from the Materials Project or the Crystallography Open Database and relaxing it with the learned potential PET-OMat"}, "ground_state": {"method": "r²SCAN", "program": "our DFT code", "energy_above_hull_meV_per_atom": 9, "magnetic_order": "none"}, "notes_on_the_results": {"notes": ["VASP then relaxed the perfect cell and three of the defect's structures in HSE06, on the same lattice. The perfect cell's atoms hardly moved. The valence-band top is the perfect cell's highest level, moved by r²SCAN's step from its k-point to the true top, and the gap of 2.5 eV is HSE06's by our DFT code.", "With r²SCAN, VASP also relaxed the states that are stable or nearly so in a larger supercell, of 128 atoms whose images lie 16.1 Å apart, and corrected them likewise. That changed their energies by +0.02 eV at +1 and 0.00 eV at −1. HSE06 wasn't run in that cell, and its energies at those charges are given the same changes.", "As the Fermi level rises through the gap, the defect's charge goes from +1 to 0, then −1. (+1/0) lies 0.10 eV above the valence-band top and 2.39 eV below the conduction-band bottom. (0/−1) is shallow: no deeper state of its hole was found, and a hydrogen-like model with a calculated band mass of 0.8 free-electron masses binds it by roughly 0.13 eV.", "Counting from the valence-band top, the study from r²SCAN's energies, in the same gap, has (0/−1) shallow, about 0.13 eV from the valence-band top by a hydrogen-like model.", "At a charge of −1, it has 4 Se at 2.45 Å, where Mg had 4 Se at 2.53 Å. At a charge of +1, it has 4 Se at 2.35 to 2.49 Å, where Mg had 4 Se at 2.53 Å, and lies 0.5 Å off the site, and 2 Se atoms have moved 0.9 Å off their sites.", "In HSE06 some of the charge is in a band at a charge of 0, so that state is left out.", "The defect's own relaxation in HSE06 gained 0.03 eV at +1 and 0.01 eV at −1.", "These further numbers aren't settled. A state at a charge of 0 isn't counted, since some of the charge is in a band. If it is counted, then by HSE06's own states, at +1, 0 and −1, (+1/0) lies 0.02 eV above the valence-band top, and (0/−1) lies 0.21 eV above the valence-band top. The energy of so spread a hole depends on the cell. At its one k-point, the perfect crystal's highest filled level lies 0.12 eV below the valence-band top, and the hole gains up to 0.09 eV by exchange with itself.", "A shallow level's depth isn't the hybrid's own, since the model takes its mass and permittivity from the study in r²SCAN. The level (+1/0) lies so near the valence-band top that the charge +1 may not be stable. HSE06 often makes so wide a gap too narrow, by a few tenths of an eV or, in the widest, by over 2 eV, so levels may lie further from one edge or both than is given, and one just inside the true gap may be missed."]}, "run_times": {"this_property": ["Our DFT code, r²SCAN single point (16 atoms, 3×3×3 k-mesh): 11 s on 4 vCPUs (AMD EPYC).", "Our DFT code, HSE06 single point with band energies (16 atoms, 3×3×3 k-mesh, bands at 1 k-point): 47 s on 16 vCPUs (AMD EPYC).", "Our DFT code, r²SCAN single point with band energies (16 atoms, 4×4×4 k-mesh, bands at 4 k-points): 15 s on 4 vCPUs (AMD EPYC).", "Our DFT code, r²SCAN DFPT Γ-point phonons, permittivity and Born charges with their ground state (16 atoms, 4×4×4 k-mesh, further k-points of its own for the field's response): 81 s on 16 vCPUs (AMD EPYC).", "pydefect, finite-size charge corrections, 10 runs: 2 to 3 s each on 4 vCPUs (AMD EPYC), summing to 28 s.", "Its runs, timed or not, include those on the perfect crystal, and the semilocal search for the defect's structures."]}}